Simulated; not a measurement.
{"formula": "MgMn8Si10O30", "space_group": "P1", "property": "orbital make-up of the electronic states", "method": {"name": "r²SCAN+U (U = 1.7 eV on Mn), with Löwdin's projections of the states", "program": "our DFT code", "known_error": "In our tests on eleven compounds of Cr to Ni, VASP's U, which acts on other orbitals than our DFT code's, gave the d states 1 to 9 points more of the valence edge, in one made the lowest empty state another band's, and moved the d states' centre up by up to 0.4 eV and the anion's p down by up to 0.6 in the five where those were compared, while another choice of orbitals often changes a share by 10 to 60% of itself."}, "notes": ["Our DFT code projects the states on free atoms' orbitals, made orthogonal by Löwdin's method, and our own script averages over energy, so counts and shares are approximate.", "A shell's centre is the mean energy of the middle 80% of its filled states, over all its element's atoms, and its marks are the means around their 10% and 90% points. Its count includes its share of the bonds, so a formally empty shell has one too.", "What a shell has below the lowest energy that is counted, as in the 2s bands of N, O and F, is left out, so its count can be short.", "Energies are from the valence-band top, and states are counted down to −12 eV. A shell may have gaps between its marks, so its centre is a mean and needn't be a level. Weight in a distant band can pull a mark far out, and the centre too.", "The U lowers the filled states of the shell that it acts on and raises the empty ones, so these figures depend on its size.", "The shares of the highest filled and the lowest empty state are means over any states that are degenerate with them. Those within 0.3 eV can differ, since a flatter band nearby can outweigh that state.", "The rest of the states lies in shells that aren't named, such as most elements' outer s, or in no orbital, as between the atoms. Most metals' empty p shells aren't projected on, so their neighbours' counts and shares take in part of that weight.", "The remaining notes are on the crystal's structure and ground state.", "In our tests on oxides of divalent Mn or Ni, the gap in r²SCAN with a U was mostly too narrow, by up to 1.8 eV.", "r²SCAN+U can choose the wrong magnetic order, or give one to a crystal that really has none."], "caution": "The crystal's structure or ground state is in some doubt; see the notes after the results.", "structure": {"cell": {"a": 6.704, "b": 7.435, "c": 11.928, "alpha": 106.17, "beta": 94.16, "gamma": 94.77}, "sites": [["Mg", "1a", -0.0051, 0.0118, 0.0055], ["Mn", "1a", 0.1184, 0.2435, 0.2777], ["Mn", "1a", 0.1393, 0.4562, 0.5699], ["Mn", "1a", 0.1847, 0.6613, 0.854], ["Mn", "1a", 0.3084, 0.8526, 0.1567], ["Mn", "1a", 0.3697, 0.0746, 0.47], ["Mn", "1a", 0.4482, 0.2988, 0.7527], ["Mn", "1a", 0.5158, 0.4838, 0.0359], ["Mn", "1a", 0.5921, 0.7044, 0.336], ["Si", "1a", 0.0376, 0.4154, 0.0369], ["Si", "1a", 0.1159, 0.7011, 0.3843], ["Si", "1a", 0.1623, 0.9056, 0.6498], ["Si", "1a", 0.4743, 0.0521, 0.9582], ["Si", "1a", 0.5825, 0.2372, 0.2189], ["Si", "1a", 0.6262, 0.5047, 0.5585], ["Si", "1a", 0.6843, 0.712, 0.8232], ["Si", "1a", 0.8255, 0.1625, 0.4247], ["Si", "1a", 0.8519, 0.7488, 0.1722], ["Si", "1a", 0.9451, 0.2326, 0.7714], ["O", "1a", 0.0641, 0.1478, 0.4338], ["O", "1a", 0.0749, 0.2791, 0.1165], ["O", "1a", 0.0801, 0.8356, 0.5112], ["O", "1a", 0.1407, 0.4991, 0.3993], ["O", "1a", 0.1383, 0.3671, 0.747], ["O", "1a", 0.2035, 0.7247, 0.6931], ["O", "1a", 0.2232, 0.5679, 0.0344], ["O", "1a", 0.278, 0.9329, 0.9841], ["O", "1a", 0.3011, 0.7943, 0.3314], ["O", "1a", 0.3578, 0.0549, 0.6518], ["O", "1a", 0.3933, 0.1321, 0.2601], ["O", "1a", 0.4303, 0.3682, 0.5688], ["O", "1a", 0.4258, 0.2308, 0.9149], ["O", "1a", 0.5143, 0.5612, 0.854], ["O", "1a", 0.548, 0.4505, 0.2197], ["O", "1a", 0.5918, 0.6177, 0.464], ["O", "1a", 0.6237, 0.127, 0.0826], ["O", "1a", 0.6142, 0.7749, 0.183], ["O", "1a", 0.5974, 0.917, 0.8641], ["O", "1a", 0.6642, 0.9932, 0.4298], ["O", "1a", 0.7031, 0.6531, 0.6842], ["O", "1a", 0.7284, 0.2815, 0.7346], ["O", "1a", 0.7826, 0.2168, 0.299], ["O", "1a", 0.8071, 0.3652, 0.5244], ["O", "1a", 0.8471, 0.5433, 0.0714], ["O", "1a", 0.9016, 0.7495, 0.8965], ["O", "1a", 0.9153, 0.706, 0.2969], ["O", "1a", 0.9621, 0.2542, 0.9137], ["O", "1a", 0.9969, 0.9125, 0.1496], ["O", "1a", 0.9878, 0.0156, 0.7179]], "relaxed_in": "r²SCAN+U (U = 1.7 eV on Mn)", "starting_structure": "a calculated one from the Materials Project"}, "values": {"filled_shells": {"Mn 3d": {"electrons_per_atom": 5.1, "centre_eV": -3.17, "lower_mark_eV": -6.0, "upper_mark_eV": -1.0}, "Si 3p": {"electrons_per_atom": 0.9, "centre_eV": -6.31, "lower_mark_eV": -8.7, "upper_mark_eV": -3.4}, "O 2p": {"electrons_per_atom": 5.2, "centre_eV": -4.63, "lower_mark_eV": -7.8, "upper_mark_eV": -2.2}}, "shares_within_0.3_eV_of_the_valence_band_top_percent": {"Mn 3d": 57, "O 2p": 37, "Si 3p": 1, "the rest": 4}, "shares_within_0.3_eV_of_the_conduction_band_bottom_percent": {"Mn 3d": 57, "O 2p": 34, "Si 3p": 2, "the rest": 8}, "shares_of_the_highest_filled_state_percent": {"Mn 3d": 57, "O 2p": 38, "Si 3p": 1, "the rest": 4}, "shares_of_the_lowest_empty_state_percent": {"Mn 3d": 57, "O 2p": 32, "Si 3p": 2, "the rest": 9}, "other_spins_edge_below_the_valence_band_top_eV": 0.62, "other_spins_edge_above_the_conduction_band_bottom_eV": 0.03, "top_and_bottom_have_opposite_spins": false}, "ground_state": {"method": "r²SCAN+U", "program": "our DFT code", "energy_above_hull_meV_per_atom": 46, "magnetic_order": "ferrimagnetic", "kind_of_order_is_decided_in_this_method": false}, "notes_on_the_results": {"notes": ["The remaining notes are on the crystal's structure and ground state.", "The magnetic order is undecided, since the lowest states are too close to rank with confidence.", "The gap depends on the order: in r²SCAN+U and on the same k-points, another state, with opposed spins and no net moment, has a gap that is 0.08 eV wider.", "The electrons with a U may settle in several states, and this is the lowest that a search found in this cell."]}, "run_times": {"this_property": ["Our DFT code, r²SCAN+U single point with density of states (49 atoms, 60 k-points, 360-point k-mesh for the density of states, spin-polarised): 20 min on 16 vCPUs (Intel Xeon)."]}}